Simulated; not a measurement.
{"formula": "Ba4CaMn2MoO12", "space_group": "R3m", "property": "magnetic ground state among collinear orders", "method": {"name": "r²SCAN+U (U = 1.7 eV on Mn and 2.7 eV on Mo)", "program": "dft", "known_error": "On oxides and halides with a U in our tests, it told rightly whether a magnet has a net moment or is an antiferromagnet in 158 of 184, missed measured ordered moments by 0.3 μB on average, and gave an order to 10 of 11 that really have none. Its competing phases and elements may have used one too. Put on one zero, their energies agreed within 0.13 meV per atom in nine of ten, but about one magnetic run in fifty ended in another state."}, "notes": ["The moments are spins alone, and a site's is that within a sphere whose radius is about 0.4 of its atom's shortest bond.", "A label such as Mn1 counts that element's sites, in the structure's order.", "In our tests on oxides, the gap in r²SCAN with a U missed measured ones by 0.5 eV on average, and was about as often too wide as too narrow."], "caution": "Some of these results are doubtful; see the notes after them.", "structure": {"cell": {"a": 5.85, "c": 29.124}, "sites": [["Ba", "3a", 0, 0, 0], ["Ba", "3a", 0, 0, 0.1431], ["Ba", "3a", 0, 0, 0.4052], ["Ba", "3a", 0, 0, 0.5727], ["Ca", "3a", 0, 0, 0.2801], ["Mn", "3a", 0, 0, 0.6873], ["Mn", "3a", 0, 0, 0.7736], ["Mo", "3a", 0, 0, 0.8651], ["O", "9b", 0.1469, 0.8531, 0.7344], ["O", "9b", 0.1581, 0.8419, 0.8947], ["O", "9b", 0.182, 0.818, 0.32], ["O", "9b", 0.1882, 0.8118, 0.4832]], "relaxed_in": "r²SCAN+U (U = 1.7 eV on Mn and 2.7 eV on Mo)", "starting_structure": "a calculated one from the Materials Project"}, "values": {"magnetic_order": "antiferromagnetic", "kind_of_order_is_decided_in_this_method": true, "net_moment_μB_per_formula_unit": 0.0, "site_moments_μB": {"Mn1": [2.48, -2.48], "Mn2": [2.54, -2.54]}, "list_of_orders": [{"order": "the ground state's order (spins opposed in all of the Mn1–Mn2 pairs at 2.54 Å, 2/3 of the Mn1–Mn1 pairs at 5.85 Å and 2/3 of the Mn1–Mn2 pairs at 7.94 Å)", "energy_meV_per_magnetic_atom": -10.6}, {"order": "spins opposed in all of the Mn1–Mn2 pairs at 2.54 Å, 2/3 of the Mn1–Mn1 pairs at 5.85 Å and 1/3 of the Mn1–Mn2 pairs at 7.94 Å", "energy_meV_per_magnetic_atom": -10.5}, {"order": "spins opposed in all of the Mn1–Mn2 pairs at 2.54 Å, none of the Mn1–Mn1 pairs at 5.85 Å and all of the Mn1–Mn2 pairs at 7.94 Å", "energy_meV_per_magnetic_atom": -9.0}, {"order": "parallel spins", "energy_meV_per_magnetic_atom": 0}]}, "ground_state": {"method": "r²SCAN+U", "program": "dft", "energy_above_hull_meV_per_atom": 11}, "notes_on_the_results": {"notes": ["By their coarse meshes of k-points, the list's energies can be several meV off.", "Spins are opposed in all of the Mn1–Mn2 pairs at 2.51 Å.", "This is the lowest state found from nine collinear starts. The list's distances and energies, per Mn, are from rougher runs with fewer k-points, on the structure relaxed from parallel spins. With the two compared states relaxed and with the full k-points, this state lies 12.7 meV per Mn below parallel spins. The list leaves out further states, from −8.9 up."]}}